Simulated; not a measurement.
{"reaction": "[Ni(H₂O)₆]²⁺ + C₄H₄O₅²⁻ ⇌ [Ni(C₄H₄O₅)(H₂O)₅] + H₂O", "what": "Binding of C₄H₄O₅²⁻, to give Ni(II) with 1 × L-malate, at a net charge of 0", "ligand": {"name": "L-malate", "as_a_neutral_molecule": "C₄H₆O₅", "SMILES_without_its_movable_protons,_and_with_its_donors_numbered": "[O-:1][C@@H](CC([O-:4])=[O:5])C([O-:2])=[O:3]"}, "about": "An equilibrium in water at 25 °C and infinite dilution, of the sort that decides what wet etches, cleans and polishes dissolve and keep in solution. A complex here has one central atom, and is given in its lowest form found, with whatever number of bound waters that has. Ions and ligands are crossed to fill series, so many of these species would really precipitate, polymerise or react further, or form too slowly to be seen, and none of that is considered.", "series": ["Binding of C₄H₄O₅²⁻, to give M(II) with 1 × L-malate, at a net charge of 0", "Binding of L, with a charge of −2, to give Ni(II) with 1 × L, at a net charge of 0", "Binding of C₄H₄O₅²⁻, to give Ni(II) with n × L-malate, at a net charge of +2 − 2n"], "method": {"solvent": "There are two models of the water, both inside a continuum. The fuller one gives each solute 12 explicit outer waters, beyond any that are bound to its centre. The other has no outer waters. The continuum has no hydrogen bonds, and hydrates small or highly charged ions too weakly, so without outer waters a reaction that neutralises charge is often too favourable by many powers of ten.", "structures": "The learned potential OrbMol-v2, with a cheap continuum and corrections from DFT, searched the number of bound waters, the donors, the protons' places, the shape and the conformation. The lowest forms were then relaxed in B3LYP-D4 by PySCF, in C-PCM water with SMD's radii, with def2-SVP on H to F, def2-TZVP on heavier atoms (less the main groups' f functions), and diffuse functions on N, chalcogens and halogens. They were ranked by their free energy in ωB97M-V, the main method, less 8 kJ/mol for each bound water, which is our estimate of its gain from outer waters. The lowest was given outer waters, as were any close second and any likely form with one or two more bound waters, which may last only among outer ones. The lowest of those was then taken, by that method and the potential's vibrations, or by DFT's own where those were in doubt. It's used in every method. The model with no outer waters uses the form from which that cluster was begun, which needn't be its own lowest. Except under its clusters, a species is described below as it is with no outer waters.", "outer_waters": "The learned potential searched about 250 arrangements of the outer waters on that form, and B3LYP-D4 relaxed the whole of the likeliest cluster in which the solute keeps its protons and ligands. Its vibrations are from one-sided differences of DFT's forces, less the potential's estimate of their anharmonic error. A solute X has the chemical potential of X(H₂O)₁₂, less that of (H₂O)₁₂ at a twelfth of the liquid's concentration. One minimum so stands for the liquid's many arrangements. Bound waters may come off as it relaxes, which leaves more than 12 outer ones, and those further ones are subtracted at water's own chemical potential. The solute's conformation isn't searched again among the waters, so it may keep an inner hydrogen bond that they would really open. A free ligand, or an ion with only water's ligands, usually has the mean of two or three independent searches. Any CCSD(T) value with outer waters is ωB97M-V's, plus what CCSD(T) changes in the reaction without them, in which each proton is for this counted as H₃O⁺ less H₂O. There is none if a species has another form among the waters.", "free_energies": "All methods share the terms for nuclear motion: a rigid rotor with B3LYP-D4's unscaled harmonic vibrations, from differences of its forces, with Grimme's free-rotor entropy for modes under about 100 cm⁻¹. Small imaginary wavenumbers, which waters' nearly free turns often give, count as real. The terms include the spin's multiplicity and the symmetry number, which for a complex and its clusters is that of its donors on the nearest ideal polyhedron, halved if it's chiral and its ligand isn't. A linear complex has the whole molecule's, if that is larger. Other forms, conformers and orbital degeneracy aren't counted. Solutes are at 1 mol/L, and water is the pure liquid.", "energies": "Final energies are single points by PySCF, in the def2-TZVPD basis with density fitting, in SMD's continuum of water at 25 °C, with SMD18's radii for Br and I and at least 2 Å for each metal. Elements past Kr have def2's scalar-relativistic core potentials, and there is no other relativity, no spin–orbit coupling and no counterpoise correction. The second continuum is C-PCM, with 1.2 times the van der Waals radii (1.32 Å for H, and at least 2.4 Å for metals) and no surface tensions. The values in a vacuum are on the same structures. There most ions with two or more negative charges don't bind their last electrons, which only the basis holds in. Open shells are unrestricted. Several fillings of the centre's open shell were tried where its levels lie close.", "water": "With outer waters, a water molecule's chemical potential is the step from (H₂O)₁₂ to (H₂O)₁₃, by the means of about 16 searches of each. Without them, it's that of one molecule in the continuum, at 55.34 mol/L.", "properties": "Charges, spins and Wiberg's bond orders are of ωB97M-V's orbitals in SMD, in intrinsic atomic orbitals that are built on the free atoms' Hartree–Fock orbitals. The frontier levels are that calculation's too, where the lowest empty one is often a diffuse state, and the dipole is about the centre of mass.", "tests": "Of 464 species that were searched again with twice the starts, 13 came out over 14 kJ/mol lower with outer waters, which is 2.5 powers of ten in a constant, and 13 as much higher. The largest fall was 25 kJ/mol. Of 925 searches of outer waters on ions that had several, 1 ended over 25 kJ/mol above their middle one, or the lower of two. Such a stray is left out, but wouldn't be noticed in a complex with a ligand, which nearly always has only one. In 189 reactions with no outer waters, ωB97M-V/def2-QZVPPD was 2.9 kJ/mol from the main method on average (4.2% of their free energies' mean size). In 189 reactions with no outer waters, ωB97M-V by Psi4 was 0.9 kJ/mol from the main method on average (1.3% of their free energies' mean size).", "runs": "The runs below include those on rival forms, whose warnings needn't apply to the forms that are used."}, "results": [{"model": "with 12 outer waters", "equation": "[Ni(H₂O)₆]²⁺ + C₄H₄O₅²⁻ ⇌ [Ni(C₄H₄O₅)(H₂O)₅] + H₂O", "known_error": "Against 553 binding constants that were measured, or follow from measured constants, ωB97M-V's values with 12 outer waters were 2.5 powers of ten off on average (50% of their mean size), with a mean error of +1.8. The other methods' average misses were: PBE0-D3(BJ) 3.3, r²SCAN-D4 2.9, CCSD(T) 2.5 (on 131). Between like-charged cases that differ only in the ion or the ligand, the 2741 changes were off by 67% of their measured mean size, and 92% of the 1754 of a power of ten or more had the right sign. Within one oxidation state, the 2708 changes were off by 67% of their measured mean size, and 92% of the 1736 of a power of ten or more had the right sign. The check of ωB97M-V, whose marks were 2 powers of ten, 50% and 85%, was missed. For the 80 with a ligand that we class, like this one, as binding by three or more donors, the mean error was +6.2, with a standard deviation of 4.0. For the 77 with this case's charges, the mean error was +2.1, with a standard deviation of 2.1. For the 43 with this ion, the mean error was +3.4, with a standard deviation of 2.5. Too few have this ligand to give an error for those.", "scatter": "Independent searches of one solute's outer waters scatter by about 6 kJ/mol, which here is a standard deviation of about 1.3 in the value.", "log₁₀ K of binding": {"ωB97M-V": 8.3, "PBE0-D3(BJ)": 7.7, "r²SCAN-D4": 8.7}, "agreement": "The 3 methods agree in sign, and span 1.0, or 12% of ωB97M-V's value. They share the structures and the model of the water, whose errors aren't in that spread."}, {"model": "with no outer waters", "equation": "[Ni(H₂O)₆]²⁺ + C₄H₄O₅²⁻ ⇌ [Ni(C₄H₄O₅)(H₂O)₅] + H₂O", "known_error": "Against 553 binding constants that were measured, or follow from measured constants, ωB97M-V's values with no outer waters were 9.3 powers of ten off on average (185% of their mean size), with a mean error of +9.3. The other methods' average misses were: PBE0-D3(BJ) 10.0, r²SCAN-D4 10.1, LC-ωPBE-D3(BJ) 10.4, CCSD(T) 9.1 (on 188). Between like-charged cases that differ only in the ion or the ligand, the 2741 changes were off by 121% of their measured mean size, and 93% of the 1754 of a power of ten or more had the right sign. Within one oxidation state, the 2708 changes were off by 120% of their measured mean size, and 93% of the 1736 of a power of ten or more had the right sign. The check of ωB97M-V, whose marks were 2 powers of ten, 50% and 85%, was missed. For the 80 with a ligand that we class, like this one, as binding by three or more donors, the mean error was +16.8, with a standard deviation of 9.9. For the 77 with this case's charges, the mean error was +10.2, with a standard deviation of 3.4. For the 43 with this ion, the mean error was +9.3, with a standard deviation of 5.4. Too few have this ligand to give an error for those.", "log₁₀ K of binding": {"ωB97M-V": 12.2, "PBE0-D3(BJ)": 12.5, "r²SCAN-D4": 13.7, "LC-ωPBE-D3(BJ)": 11.8}, "agreement": "The 4 methods agree in sign, and span 1.9, or 16% of ωB97M-V's value. They share the structures and the model of the water, whose errors aren't in that spread.", "in_another_continuum": {"ωB97M-V in C-PCM": 19.6}}], "free_energy's_parts_kJ_per_mol": {"ωB97M-V energy in a vacuum": -1577.7, "ωB97M-V SMD solvation": 1472.4, "B3LYP-D4 nuclear motion, with spin and symmetry": 35.6, "total with no outer waters": -69.6, "ωB97M-V change to the model with outer waters": 22.5, "total with 12 outer waters": -47.1}, "species": [{"species": "[Ni(H₂O)₆]²⁺", "spin": "triplet", "spins_tried": ["triplet"], "ωB97M-V_⟨S²⟩": 2.003, "coordination_number": 6, "shape": "octahedral", "bonds_to_the_centre": [{"donor": "H₂O", "B3LYP-D4_lengths_Å": [2.083, 2.084, 2.085, 2.086, 2.086, 2.088], "ωB97M-V_bond_orders": [0.17, 0.17, 0.17, 0.17, 0.17, 0.16]}], "ωB97M-V_charges_e": {"Ni": 1.42, "H₂O, on average": 0.1}, "ωB97M-V_spin_on_the_centre": 1.78, "most_positive_proton": {"on": "O", "ωB97M-V_charge_e": 0.436, "B3LYP-D4_bond_length_Å": 0.972}, "ωB97M-V_levels_eV": {"highest filled": -11.33, "lowest empty": 0.349}, "ωB97M-V_dipole_D": 3.65, "ωB97M-V_SMD_solvation_energy_kJ_per_mol": -916.6, "B3LYP-D4_zero_point_energy_kJ_per_mol": 390.5, "B3LYP-D4_symmetric_stretch_of_the_bonds_to_the_centre_cm⁻¹": 361, "symmetry_number": 24, "searched": {"relaxations by the learned potential": 264, "constitutions ranked by DFT": 7, "forms that DFT began to relax": 5}, "its_clusters_with_outer_waters": [{"hydrogen_bonds_given_to_the_outer_waters": 12, "hydrogen_bonds_taken_from_them": 6, "ωB97M-V_charge_on_them_e": 0.51, "B3LYP-D4_bonds_to_the_centre_Å": {"H₂O": [2.1, 2.103, 2.104, 2.112, 2.113, 2.114]}, "ωB97M-V_chemical_potential_less_that_with_no_outer_waters_kJ_per_mol": -19.2}, {"hydrogen_bonds_given_to_the_outer_waters": 12, "hydrogen_bonds_taken_from_them": 5, "ωB97M-V_charge_on_them_e": 0.55, "B3LYP-D4_bonds_to_the_centre_Å": {"H₂O": [2.098, 2.099, 2.101, 2.102, 2.119, 2.124]}, "ωB97M-V_chemical_potential_less_that_with_no_outer_waters_kJ_per_mol": -19.9}, {"hydrogen_bonds_given_to_the_outer_waters": 12, "hydrogen_bonds_taken_from_them": 5, "ωB97M-V_charge_on_them_e": 0.56, "B3LYP-D4_bonds_to_the_centre_Å": {"H₂O": [2.079, 2.094, 2.108, 2.108, 2.121, 2.14]}, "ωB97M-V_chemical_potential_less_that_with_no_outer_waters_kJ_per_mol": -19.3}]}, {"species": "C₄H₄O₅²⁻", "spin": "singlet", "the_ligands'_movable_protons_are_on": {"alcohol O": 1}, "most_positive_proton": {"on": "O", "ωB97M-V_charge_e": 0.385, "B3LYP-D4_bond_length_Å": 0.98}, "ωB97M-V_most_negative_donor's_charge_e": -0.79, "ωB97M-V_levels_eV": {"highest filled": -9.308, "lowest empty": 1.09}, "ωB97M-V_dipole_D": 3.15, "ωB97M-V_SMD_solvation_energy_kJ_per_mol": -828.4, "B3LYP-D4_zero_point_energy_kJ_per_mol": 221.4, "symmetry_number": 1, "searched": {"relaxations by the learned potential": 220, "constitutions ranked by DFT": 3, "forms that DFT began to relax": 3}, "its_clusters_with_outer_waters": [{"hydrogen_bonds_given_to_the_outer_waters": 0, "hydrogen_bonds_taken_from_them": 8, "ωB97M-V_charge_on_them_e": -0.61, "ωB97M-V_chemical_potential_less_that_with_no_outer_waters_kJ_per_mol": -26.5}, {"hydrogen_bonds_given_to_the_outer_waters": 0, "hydrogen_bonds_taken_from_them": 10, "ωB97M-V_charge_on_them_e": -0.67, "ωB97M-V_chemical_potential_less_that_with_no_outer_waters_kJ_per_mol": -29.2}, {"hydrogen_bonds_given_to_the_outer_waters": 0, "hydrogen_bonds_taken_from_them": 8, "ωB97M-V_charge_on_them_e": -0.6, "ωB97M-V_chemical_potential_less_that_with_no_outer_waters_kJ_per_mol": -18.8}]}, {"species": "[Ni(C₄H₄O₅)(H₂O)₅]", "spin": "triplet", "spins_tried": ["triplet"], "ωB97M-V_⟨S²⟩": 2.003, "coordination_number": 6, "shape": "octahedral", "opposite_each_other": ["H₂O and H₂O", "H₂O and H₂O", "H₂O and carboxyl O (like atom 4) of C₄H₄O₅"], "bonds_to_the_centre": [{"donor": "carboxyl O (like atom 4) of C₄H₄O₅", "B3LYP-D4_lengths_Å": [2.038], "ωB97M-V_bond_orders": [0.19]}, {"donor": "H₂O", "B3LYP-D4_lengths_Å": [2.088, 2.09, 2.097, 2.107, 2.108], "ωB97M-V_bond_orders": [0.17, 0.17, 0.17, 0.15, 0.15]}], "ωB97M-V_charges_e": {"Ni": 1.39, "C₄H₄O₅": -1.6, "H₂O, on average": 0.04}, "ωB97M-V_spin_on_the_centre": 1.78, "the_ligands'_movable_protons_are_on": {"alcohol O": 1}, "most_positive_proton": {"on": "O", "ωB97M-V_charge_e": 0.433, "B3LYP-D4_bond_length_Å": 0.971}, "ωB97M-V_levels_eV": {"highest filled": -9.782, "lowest empty": 0.585}, "ωB97M-V_dipole_D": 20.01, "ωB97M-V_SMD_solvation_energy_kJ_per_mol": -241.8, "B3LYP-D4_zero_point_energy_kJ_per_mol": 557.6, "symmetry_number": 4, "searched": {"relaxations by the learned potential": 264, "constitutions ranked by DFT": 32, "forms that DFT began to relax": 9}, "other_forms": [{"form": "[Ni(C₄H₄O₅)(H₂O)₃]", "spin": "triplet", "shape": "octahedral", "donors": {"alcohol OH of C₄H₄O₅": 1, "carboxyl O (like atom 4) of C₄H₄O₅": 1, "carboxyl O (like atom 2) of C₄H₄O₅": 1, "H₂O": 3}, "the_ligands'_movable_protons_are_on": {"alcohol O, bound to the centre": 1}, "free_energy_above_it_with_no_outer_waters_kJ_per_mol": {"ωB97M-V": -14.8, "PBE0-D3(BJ)": -10.9, "r²SCAN-D4": -7.5, "LC-ωPBE-D3(BJ)": -22.1}}, {"form": "[Ni(C₄H₄O₅)(H₂O)₄]", "spin": "triplet", "shape": "octahedral", "donors": {"alcohol OH of C₄H₄O₅": 1, "carboxyl O (like atom 2) of C₄H₄O₅": 1, "H₂O": 4}, "the_ligands'_movable_protons_are_on": {"alcohol O, bound to the centre": 1}, "free_energy_above_it_with_no_outer_waters_kJ_per_mol": {"ωB97M-V": 8.6, "PBE0-D3(BJ)": 6.3, "r²SCAN-D4": 10.7, "LC-ωPBE-D3(BJ)": 1.3}}], "B3LYP-D4_harmonic_wavenumbers_cm⁻¹": "41 58 77 86 97 110 122 134 135 142 148 153 163 180 202 215 226 243 261 270 285 316 333 336 349 351 364 379 408 421 435 454 456 509 547 582 590 602 606 613 637 649 699 828 859 871 888 920 955 1002 1036 1095 1198 1234 1321 1337 1353 1379 1445 1456 1561 1572 1580 1584 1599 1602 1611 3019 3050 3064 3120 3245 3277 3622 3751 3753 3797 3798 3802 3825 3828", "B3LYP-D4_atoms_Å": "Ni 0.000 0.000 0.000; O -3.212 3.056 -2.038; C -2.249 3.718 -1.227; C -2.486 3.438 0.260; C -1.945 2.105 0.758; O -1.608 1.247 -0.119; O -1.834 1.924 1.999; C -0.826 3.329 -1.672; O -0.727 2.640 -2.727; O 0.138 3.718 -0.960; H -2.338 4.809 -1.381; H -3.569 3.477 0.464; H -2.031 4.230 0.872; O 1.300 1.623 0.273; O -0.312 -0.216 2.053; O 1.686 -1.264 0.023; O 0.208 0.193 -2.071; O -1.223 -1.686 -0.326; H 2.485 -0.815 0.345; H -0.934 -2.241 -1.068; H 1.128 0.090 -2.360; H 0.940 2.433 -0.179; H 0.487 -0.079 2.586; H -2.692 2.606 -2.732; H -0.072 1.096 -2.380; H 1.382 1.864 1.209; H 1.583 -2.043 0.593; H -0.906 0.578 2.225; H -1.263 -2.282 0.440", "forms_compared_with_outer_waters": {"about": "Each is from its own search, and as DFT left it. Their free energies are by ωB97M-V and the learned potential's vibrations, and are unsure by about 10 kJ/mol. ", "forms": [{"form": "[Ni(C₄H₄O₅)(H₂O)₅]", "spin": "triplet", "shape": "octahedral", "donors": {"carboxyl O (like atom 4) of C₄H₄O₅": 1, "H₂O": 5}, "the_ligands'_movable_protons_are_on": {"alcohol O": 1}, "free_energy_kJ_per_mol": 0}, {"form": "[Ni(C₄H₄O₅)(H₂O)₃]", "spin": "triplet", "shape": "octahedral", "donors": {"alcohol OH of C₄H₄O₅": 1, "carboxyl O (like atom 4) of C₄H₄O₅": 1, "carboxyl O (like atom 2) of C₄H₄O₅": 1, "H₂O": 3}, "the_ligands'_movable_protons_are_on": {"alcohol O, bound to the centre": 1}, "free_energy_kJ_per_mol": 6}]}, "its_clusters_with_outer_waters": [{"hydrogen_bonds_given_to_the_outer_waters": 7, "hydrogen_bonds_taken_from_them": 8, "ωB97M-V_charge_on_them_e": 0.04, "B3LYP-D4_bonds_to_the_centre_Å": {"carboxyl O (like atom 4) of C₄H₄O₅": [2.031], "H₂O": [2.073, 2.108, 2.108, 2.111, 2.121]}, "ωB97M-V_chemical_potential_less_that_with_no_outer_waters_kJ_per_mol": -30.8}], "the_first_cluster's_B3LYP-D4_atoms_Å": "Ni 0.000 0.000 0.000; O -3.180 2.724 -2.339; C -2.213 3.549 -1.697; C -2.408 3.517 -0.183; C -1.898 2.248 0.480; O -1.514 1.322 -0.292; O -1.854 2.188 1.742; C -0.797 3.143 -2.144; O -0.714 2.355 -3.125; O 0.192 3.638 -1.531; H -2.342 4.595 -2.034; H -3.479 3.635 0.046; H -1.901 4.371 0.286; O 1.238 1.694 0.232; O -0.408 -0.041 2.068; O 1.537 -1.372 0.229; O 0.548 0.079 -2.048; O -1.367 -1.551 -0.410; H 2.374 -0.944 0.527; H -0.999 -2.142 -1.110; H 1.526 0.268 -2.055; H 0.948 2.351 -0.435; H 0.448 0.160 2.527; H -2.727 2.350 -3.118; H 0.124 0.837 -2.509; H 1.096 2.153 1.090; H 1.365 -2.124 0.850; H -0.979 0.772 2.147; H -1.545 -2.091 0.392; O -3.574 -0.227 -1.722; H -3.334 0.718 -1.719; H -2.841 -0.660 -1.240; O 3.768 0.116 0.763; H 4.619 -0.343 0.825; H 3.683 0.400 -0.182; O 2.049 0.682 3.078; H 1.812 1.628 3.027; H 2.650 0.536 2.320; O 1.347 2.411 -4.951; H 0.597 2.351 -4.310; H 1.556 1.491 -5.175; O -1.524 -2.506 2.159; H -1.227 -1.584 2.353; H -2.268 -2.696 2.749; O 0.642 5.224 0.659; H 0.411 4.693 -0.142; H 1.490 5.642 0.447; O 0.998 -3.508 1.833; H 0.069 -3.288 2.078; H 1.489 -3.496 2.669; O 2.712 3.274 -2.657; H 2.434 3.024 -3.566; H 1.845 3.438 -2.215; O -0.167 -2.531 -2.650; H 0.599 -3.110 -2.516; H 0.197 -1.617 -2.610; O 3.191 0.690 -1.873; H 3.113 1.647 -2.122; H 3.760 0.277 -2.563; O 0.710 3.189 2.520; H 0.762 3.993 1.946; H -0.231 2.926 2.463; O 4.754 -0.483 -3.833; H 5.611 -0.795 -3.500; H 4.336 -1.276 -4.205"}], "run_times": ["a search by a learned potential (OrbMol-v2, with a cheap continuum), with single points by B3LYP-D4 in C-PCM water in PySCF, 2 runs (3 to 19 atoms): 18 to 114 s each on 8 vCPUs (AMD EPYC, Intel Xeon).", "relaxation of the likeliest forms by B3LYP-D4 in C-PCM water, in PySCF (19 atoms): 481 s on 8 vCPUs (AMD EPYC).", "a search by a learned potential (OrbMol-v2, with a cheap continuum), with single points and forces by B3LYP-D4 in C-PCM water in PySCF (19 atoms): 189 s on 8 vCPUs (AMD EPYC).", "relaxation of the likeliest forms by B3LYP-D4 in C-PCM water, in PySCF, 2 runs (3 to 13 atoms): 17 to 123 s each on 4 vCPUs (AMD EPYC).", "vibrations by B3LYP-D4 in C-PCM water, in PySCF, 2 runs (3 to 13 atoms): 5 to 327 s each on 4 vCPUs (AMD EPYC).", "def2-TZVPD single points in PySCF, in four functionals in SMD water, and in ωB97M-V also in C-PCM and a vacuum, 9 runs (3 to 23 atoms): 11 to 1,850 s each on 4 vCPUs (AMD EPYC).", "vibrations by B3LYP-D4 in C-PCM water, in PySCF, 3 runs (19 to 26 atoms): 258 to 1,464 s each on 16 vCPUs (AMD EPYC, Intel Xeon).", "a search of outer waters by a learned potential (OrbMol-v2, with a cheap continuum), 8 runs (49 to 65 atoms): 633 to 1,607 s each on 32 vCPUs (AMD EPYC, Intel Xeon).", "relaxation with outer waters by B3LYP-D4 in C-PCM water, in PySCF, 6 runs (49 to 55 atoms): 631 to 1,260 s each on 16 vCPUs (AMD EPYC, Intel Xeon).", "vibrations with outer waters by B3LYP-D4 in C-PCM water, in PySCF, 21 runs (49 to 65 atoms): 943 to 5,115 s each on 32 vCPUs (AMD EPYC, Intel Xeon).", "def2-TZVPD single points in PySCF, in three functionals in SMD water, 6 runs (49 to 55 atoms): 929 to 1,486 s each on 16 vCPUs (AMD EPYC, Intel Xeon).", "a search by a learned potential (OrbMol-v2, with a cheap continuum), with single points by B3LYP-D4 in C-PCM water in PySCF (13 atoms): 95 s on 16 vCPUs (AMD EPYC).", "a search by a learned potential (OrbMol-v2, with a cheap continuum), with single points and forces by B3LYP-D4 in C-PCM water in PySCF (29 atoms): 1,210 s on 16 vCPUs (Intel Xeon).", "relaxation of the likeliest forms by B3LYP-D4 in C-PCM water, in PySCF (29 atoms): 1,532 s on 16 vCPUs (Intel Xeon).", "def2-TZVPD single points in PySCF, in four functionals in SMD water, and in ωB97M-V also in C-PCM and a vacuum, 3 runs (26 to 29 atoms): 1,237 to 1,951 s each on 8 vCPUs (AMD EPYC).", "vibrations by B3LYP-D4 in C-PCM water, in PySCF (29 atoms): 1,095 s on 32 vCPUs (AMD EPYC).", "relaxation with outer waters by B3LYP-D4 in C-PCM water, in PySCF, 2 runs (59 to 65 atoms): 1,594 to 1,660 s each on 32 vCPUs (AMD EPYC, Intel Xeon).", "def2-TZVPD single points in PySCF, in three functionals in SMD water, 2 runs (59 to 65 atoms): 1,340 to 2,150 s each on 32 vCPUs (AMD EPYC)."]}